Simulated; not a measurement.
{"formula": "Sc3PuS4", "space_group": "R-3m", "property": "band gap", "method": {"name": "HSE06, without phonons or spin–orbit coupling", "program": "dft", "known_error": "In our tests HSE06 left no gap in two magnets that are measured to have one of about 1 eV or more."}, "notes": ["The calculation keeps the crystal's symmetry, so it could miss a gap that needs orbitals or charges to order, or atoms to pair.", "The remaining notes are on the crystal's structure and ground state.", "A partly filled 5f shell has several states in r²SCAN, and a calculation can end in one that is up to 0.1 eV per atom above the lowest, with another gap and another ranking of the magnetic orders. In our tests, r²SCAN's volumes for metals with moments on plutonium ran from 6% too small to 10% too large.", "The ground state's moments on plutonium are the spins alone, without the orbital moments that spin–orbit coupling brings. The real moments on plutonium, and their order, may be quite different, and in many such metals they vanish.", "DFT can miss strong correlation in the 5f bands of plutonium, so the real states at the Fermi level may be quite different.", "r²SCAN can give a metal moments that are too large, or that the real one lacks, and can choose the wrong order."], "caution": "Some of these results are doubtful; see the notes after them.", "values": {"band_gap_eV": 0.0}, "structure": {"cell": {"a": 3.722, "c": 37.61}, "sites": [["Sc", "3a", 0, 0, 0], ["Sc", "6c", 0, 0, 0.2536], ["Pu", "3b", 0, 0, 0.5], ["S", "6c", 0, 0, 0.1185], ["S", "6c", 0, 0, 0.373]], "relaxed_in": "r²SCAN", "starting_structure": "a calculated one from the Alexandria database"}, "ground_state": {"method": "r²SCAN", "program": "dft", "energy_above_hull_meV_per_atom": 13, "band_gap_eV": 0.0, "band_gap_with_spin_orbit_eV": 0.0, "magnetic_order": "ferromagnetic"}, "notes_on_the_results": {"notes": ["Neither spin has a gap at the Fermi level in HSE06.", "HSE06's state is the lower of two that were found with the d or f orbitals filled differently, by 10 meV per atom."]}, "run_times": {"this_property": ["HSE06 single point with band energies, 4 runs (8 atoms, 98 k-points, bands at 7 k-points, spin-polarised): 2.4 to 13 min each on 16 vCPUs, summing to 21 min.", "PBEsol+U single point, 3 runs (8 atoms, 16 k-points, spin-polarised): 5 to 11 s each on 4 vCPUs, summing to 24 s.", "PBEsol+U search for the lowest filling of the orbitals (8 atoms, 16 k-points, spin-polarised, light settings): 62 s on 4 vCPUs (Intel Xeon).", "Together these used 5.7 vCPU-hours."]}}